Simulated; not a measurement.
{"material": "amorphous Sc₀.₉Si₀.₁O₁.₅₅ on GaN", "family": "amorphous insulators on GaN and silicon carbide", "design": {"channel": "GaN", "host": "Sc", "guest": "Si", "share": 0.1, "nitrogen": 0}, "what": "one cell of amorphous Sc₀.₉Si₀.₁O₁.₅₅", "formula": "Sc38O65Si4", "method": "Quenched from the melt with the learned potential PET-MAD, which also gave the vibrations, and relaxed with its cell in r²SCAN (our DFT code). The gap with vibrations is from one snapshot, so its difference from the gap at rest is noisy. A gap is at Γ. It passes over one filled level for every 20 anions, and up to as many empty ones that are spread over fewer than ten atoms. Our DFT code is version 0.2.0, and VASP is version 6.6.1, in our patched build r10. PET-MAD gives forces in two ways, as the gradient of its energy and by a quicker direct prediction, which needn't agree with it. This cell was quenched with the gradient, and the glasses in the method's own check against measurements with the direct forces. The optical permittivity is from r²SCAN in VASP.", "check_against_measurements": {"summary": "Barriers for holes were compared with 18 photoemission values from three groups, mostly of simple oxides on GaN. A change of insulator within one group's values was 0.63 eV off, against 1.03 eV for predicting no change, but among the metal oxides alone it was hardly better than predicting no change. Barriers for electrons failed the same check (1.6 eV off, no better than no change), and oxynitrides, the interface's own dipole and the other properties are unchecked.", "properties": {"barrier for holes": {"bar": "missed, with an error in a change of 0.63 eV, where 0.5 was allowed and predicting no change gives 1.03", "least_change_taken_as_resolved": "0.65 eV"}}, "failed": {"barrier for electrons": "an error in a change of 1.63 eV, against a bar of 0.50 and 1.60 for predicting no change"}}, "known_limit": "Against 12 measured cases on GaN and SiC, ten of this method's conduction edges were within about 0.8 eV, as often high as low. MgO's was about 3 eV too low, and that of an oxide of Al and Ti 1.5 eV too high. So a change in the barrier for electrons between insulators was no better than predicting none.", "caveats": ["By our own rule, a cell is partly crystallised if its cations' strongest Bragg peak is over half a perfect crystal's. Glassy ones have 0.15 to 0.4 of it, and some lie between.", "The hybrid's gaps of these glasses can miss those of real films by about 2 eV either way. Silica's is 9.9 eV against a measured 8.9 (Afanas'ev and Stesmans, 2000), and MgO's barriers on GaN are 2.3 eV for holes and 0.1 for electrons, against a measured 1.2 and 2.8 (Supardan and colleagues, 2019)."], "quench_ps": 14.1, "partly_crystallised": false, "density_g_cm3": 3.591, "optical_permittivity_zz": 3.906, "gap_ev": {"r2scan": 4.342, "hse06": 5.529, "dielectric_dependent_pbe0": 6.349, "dielectric_dependent_pbe0_with_vibrations": 6.063}, "cations": {"Sc": {"anions_around": 5.842, "median_bond_angstrom": 2.113}, "Si": {"anions_around": 4.0, "median_bond_angstrom": 1.626}}, "largest_force_left_ev_angstrom": 0.015, "structure_from_learned_potential": {"lattice_angstrom": [[11.003, 0.0, 0.0], [0.0, 11.003, 0.0], [0.0, 0.0, 11.003]], "sites_fractional": [["O", 0.8815, 0.0879, 0.3685], ["Si", 0.927, 0.49, 0.4215], ["O", 0.9305, 0.4613, 0.0908], ["O", 0.4104, 0.6336, 0.9619], ["O", 0.7686, 0.3939, 0.8579], ["O", 0.4433, 0.7383, 0.2147], ["Sc", 0.6059, 0.6009, 0.6364], ["Sc", 0.3923, 0.3323, 0.2683], ["Sc", 0.3514, 0.1403, 0.0504], ["Sc", 0.0695, 0.6937, 0.3512], ["Sc", 0.1917, 0.9158, 0.1177], ["Sc", 0.0518, 0.8141, 0.8325], ["Sc", 0.7995, 0.5498, 0.1789], ["O", 0.4639, 0.4672, 0.6237], ["O", 0.2474, 0.8453, 0.8143], ["O", 0.2162, 0.2122, 0.75], ["Sc", 0.312, 0.6479, 0.1176], ["O", 0.6287, 0.5442, 0.0983], ["O", 0.624, 0.0839, 0.1386], ["Sc", 0.8418, 0.2601, 0.3299], ["O", 0.2073, 0.9207, 0.4569], ["O", 0.433, 0.2183, 0.5985], ["Sc", 0.5705, 0.8408, 0.5128], ["Sc", 0.6934, 0.8352, 0.7613], ["O", 0.6714, 0.6381, 0.7997], ["O", 0.4388, 0.1651, 0.3435], ["O", 0.5148, 0.7763, 0.687], ["O", 0.8082, 0.4623, 0.3405], ["O", 0.5161, 0.4302, 0.3791], ["Sc", 0.1319, 0.5606, 0.7202], ["Sc", 0.3412, 0.5355, 0.501], ["Sc", 0.9055, 0.7779, 0.5786], ["O", 0.6732, 0.216, 0.958], ["Sc", 0.3914, 0.7321, 0.8104], ["O", 0.5135, 0.3741, 0.8584], ["O", 0.4369, 0.9332, 0.421], ["O", 0.496, 0.2861, 0.1025], ["O", 0.694, 0.6952, 0.2533], ["Sc", 0.6692, 0.7401, 0.049], ["O", 0.2015, 0.7645, 0.2274], ["Si", 0.9219, 0.049, 0.7387], ["O", 0.0471, 0.2937, 0.9889], ["Sc", 0.3255, 0.0812, 0.4874], ["Sc", 0.8467, 0.5889, 0.8336], ["O", 0.3676, 0.9914, 0.1568], ["O", 0.6275, 0.9826, 0.6288], ["Si", 0.6447, 0.311, 0.8409], ["O", 0.9311, 0.1978, 0.7356], ["Sc", 0.05, 0.0144, 0.403], ["O", 0.7784, 0.877, 0.1152], ["O", 0.161, 0.1589, 0.4608], ["Sc", 0.5104, 0.0164, 0.2745], ["O", 0.9606, 0.8407, 0.4074], ["O", 0.8706, 0.769, 0.7637], ["Sc", 0.5002, 0.0908, 0.7119], ["O", 0.823, 0.654, 0.0037], ["O", 0.0518, 0.4953, 0.339], ["O", 0.2987, 0.6473, 0.6813], ["O", 0.9397, 0.613, 0.4976], ["O", 0.053, 0.997, 0.7828], ["O", 0.2704, 0.4127, 0.3677], ["Sc", 0.242, 0.0417, 0.8099], ["O", 0.6285, 0.87, 0.9281], ["O", 0.4804, 0.6763, 0.4504], ["O", 0.8872, 0.1272, 0.0518], ["O", 0.1586, 0.5597, 0.0968], ["O", 0.6522, 0.2348, 0.7171], ["Sc", 0.3353, 0.7959, 0.354], ["Sc", 0.4907, 0.4757, 0.0139], ["Sc", 0.3385, 0.3535, 0.7197], ["Sc", 0.752, 0.01, 0.0007], ["O", 0.7372, 0.301, 0.1676], ["O", 0.1928, 0.0635, 0.9976], ["Sc", 0.8364, 0.3415, 0.6546], ["Sc", 0.0832, 0.3114, 0.8137], ["O", 0.088, 0.0071, 0.2258], ["Sc", 0.1054, 0.4016, 0.1577], ["O", 0.01, 0.269, 0.2496], ["Sc", 0.5392, 0.5958, 0.284], ["O", 0.811, 0.0011, 0.8247], ["O", 0.9424, 0.3578, 0.4927], ["O", 0.8981, 0.9895, 0.6023], ["Sc", 0.1331, 0.3354, 0.4491], ["Si", 0.6289, 0.2249, 0.1033], ["O", 0.4012, 0.5015, 0.1727], ["Sc", 0.754, 0.0533, 0.496], ["O", 0.9684, 0.4476, 0.7322], ["O", 0.7182, 0.2295, 0.4739], ["O", 0.0354, 0.6306, 0.8685], ["O", 0.0779, 0.7527, 0.6522], ["O", 0.0748, 0.8223, 0.0136], ["O", 0.3432, 0.9962, 0.653], ["O", 0.7083, 0.4556, 0.5984], ["Sc", 0.864, 0.3076, 0.0126], ["O", 0.208, 0.4279, 0.5926], ["O", 0.2312, 0.6806, 0.4538], ["O", 0.9338, 0.6842, 0.2243], ["Sc", 0.237, 0.816, 0.6092], ["Sc", 0.0115, 0.6559, 0.0534], ["Sc", 0.0593, 0.1475, 0.1129], ["O", 0.2178, 0.4391, 0.8275], ["O", 0.6736, 0.9361, 0.3766], ["O", 0.2469, 0.2658, 0.1456], ["Sc", 0.5726, 0.3366, 0.5284], ["O", 0.4129, 0.1033, 0.8756], ["O", 0.7213, 0.7469, 0.5681], ["Sc", 0.8119, 0.8303, 0.283]]}, "structure_after_r2scan": {"lattice_angstrom": [[10.881, -0.261, -0.156], [-0.261, 10.996, -0.154], [-0.156, -0.154, 11.067]], "sites_fractional": [["O", 0.8878, 0.0954, 0.3795], ["Si", 0.9361, 0.4919, 0.4188], ["O", 0.9339, 0.46, 0.0997], ["O", 0.4339, 0.6468, 0.9666], ["O", 0.7711, 0.3984, 0.8652], ["O", 0.447, 0.7407, 0.2275], ["Sc", 0.6015, 0.6028, 0.6367], ["Sc", 0.3944, 0.3302, 0.2696], ["Sc", 0.3542, 0.1363, 0.0532], ["Sc", 0.0648, 0.7047, 0.352], ["Sc", 0.1862, 0.9158, 0.1197], ["Sc", 0.0526, 0.8136, 0.8332], ["Sc", 0.7963, 0.5503, 0.1798], ["O", 0.4633, 0.4653, 0.6164], ["O", 0.2541, 0.8494, 0.8209], ["O", 0.2144, 0.2128, 0.7518], ["Sc", 0.3207, 0.6549, 0.1149], ["O", 0.6238, 0.547, 0.0964], ["O", 0.6168, 0.0849, 0.134], ["Sc", 0.8464, 0.262, 0.3288], ["O", 0.2044, 0.918, 0.4541], ["O", 0.4339, 0.2157, 0.5978], ["Sc", 0.5725, 0.8377, 0.5065], ["Sc", 0.6963, 0.8472, 0.7501], ["O", 0.6623, 0.6453, 0.8093], ["O", 0.4428, 0.1632, 0.3413], ["O", 0.5141, 0.7806, 0.6783], ["O", 0.8172, 0.4554, 0.335], ["O", 0.5334, 0.4227, 0.371], ["Sc", 0.1355, 0.5595, 0.7238], ["Sc", 0.3312, 0.543, 0.51], ["Sc", 0.906, 0.7795, 0.5783], ["O", 0.6678, 0.2188, 0.956], ["Sc", 0.4074, 0.751, 0.8174], ["O", 0.5123, 0.3755, 0.856], ["O", 0.4385, 0.9348, 0.423], ["O", 0.4952, 0.2874, 0.102], ["O", 0.7043, 0.6744, 0.2928], ["Sc", 0.6555, 0.7134, 0.9948], ["O", 0.2002, 0.7638, 0.2253], ["Si", 0.9174, 0.047, 0.7463], ["O", 0.0473, 0.2947, 0.9909], ["Sc", 0.33, 0.0804, 0.4861], ["Sc", 0.8463, 0.5845, 0.8232], ["O", 0.3667, 0.9856, 0.1547], ["O", 0.6267, 0.9872, 0.6244], ["Si", 0.6441, 0.315, 0.8424], ["O", 0.926, 0.1954, 0.7375], ["Sc", 0.0526, 0.0152, 0.3984], ["O", 0.7488, 0.8545, 0.1052], ["O", 0.169, 0.1591, 0.459], ["Sc", 0.5115, 0.011, 0.2736], ["O", 0.9524, 0.8446, 0.4069], ["O", 0.8711, 0.769, 0.763], ["Sc", 0.5025, 0.0915, 0.7134], ["O", 0.8237, 0.6394, 0.9943], ["O", 0.0598, 0.5063, 0.3374], ["O", 0.3028, 0.6519, 0.6867], ["O", 0.9424, 0.6172, 0.4945], ["O", 0.0489, 0.9981, 0.79], ["O", 0.2783, 0.4129, 0.3725], ["Sc", 0.242, 0.0441, 0.8117], ["O", 0.6065, 0.8679, 0.9068], ["O", 0.4771, 0.67, 0.4552], ["O", 0.8811, 0.1251, 0.059], ["O", 0.1642, 0.5608, 0.0845], ["O", 0.6507, 0.2372, 0.7185], ["Sc", 0.3317, 0.7939, 0.3569], ["Sc", 0.4795, 0.471, 0.0146], ["Sc", 0.3374, 0.3529, 0.7156], ["Sc", 0.7406, 0.9996, 0.0072], ["O", 0.7398, 0.3018, 0.1669], ["O", 0.191, 0.0619, 0.9991], ["Sc", 0.8349, 0.3357, 0.6453], ["Sc", 0.083, 0.3113, 0.8157], ["O", 0.0833, 0.0091, 0.2234], ["Sc", 0.1107, 0.4091, 0.1598], ["O", 0.02, 0.2726, 0.2573], ["Sc", 0.5389, 0.5935, 0.2904], ["O", 0.8058, 0.0005, 0.8322], ["O", 0.9498, 0.3626, 0.4901], ["O", 0.8872, 0.9817, 0.6117], ["Sc", 0.1334, 0.3305, 0.4404], ["Si", 0.6269, 0.2259, 0.0996], ["O", 0.3946, 0.5017, 0.171], ["Sc", 0.7572, 0.0559, 0.4979], ["O", 0.9717, 0.4417, 0.7305], ["O", 0.7273, 0.2354, 0.4847], ["O", 0.0347, 0.6293, 0.8644], ["O", 0.0799, 0.7566, 0.654], ["O", 0.067, 0.8212, 0.0133], ["O", 0.3401, 0.9967, 0.6541], ["O", 0.7121, 0.4617, 0.6126], ["Sc", 0.8642, 0.3062, 0.0138], ["O", 0.2035, 0.4279, 0.5935], ["O", 0.2276, 0.6846, 0.4587], ["O", 0.9326, 0.6899, 0.217], ["Sc", 0.2424, 0.8176, 0.6126], ["Sc", 0.0111, 0.6502, 0.0501], ["Sc", 0.0634, 0.1505, 0.1127], ["O", 0.2257, 0.4419, 0.8279], ["O", 0.6747, 0.9355, 0.3728], ["O", 0.2471, 0.2625, 0.1466], ["Sc", 0.5724, 0.3363, 0.5249], ["O", 0.4145, 0.1052, 0.8782], ["O", 0.7189, 0.7479, 0.5733], ["Sc", 0.8031, 0.8233, 0.2762]]}, "run_times": ["r²SCAN and HSE06 on the channel's crystal in our DFT code (4 atoms): 11 s on 16 vCPUs (Intel Xeon).", "melt and quench of the insulator on the channel with PET-MAD, 10 runs (289 atoms): 643 to 1,403 s each on 16 vCPUs (AMD EPYC, Intel Xeon).", "r²SCAN relaxation of the stack in our DFT code, 10 runs (379 atoms): 439 to 1,582 s each on 16 vCPUs (AMD EPYC, Intel Xeon).", "melt, quench and vibrations of the glass with PET-MAD, on its energy's gradient, 6 runs (107 atoms): 3,267 to 3,553 s each on 4 vCPUs (AMD EPYC).", "r²SCAN relaxation of the glass in our DFT code, 6 runs (107 atoms): 120 to 359 s each on 16 vCPUs (AMD EPYC, Intel Xeon).", "levels of the glass in our DFT code, once with HSE06 and twice with dielectric-dependent PBE0, 6 runs (107 atoms): 250 to 1,252 s each on 16 vCPUs (AMD EPYC, Intel Xeon)."]}